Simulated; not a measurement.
{"formula": "Zr4In3Al", "space_group": "P4/mmm", "property": "electric field gradients and quadrupole couplings", "method": {"name": "r²SCAN", "program": "dft", "known_error": "In our tests on 74 crystals, 83 quadrupole couplings of various elements lay typically 10% from the measured ones, and within 25% four times in five, though small ones can be far off."}, "notes": ["The gradients are for atoms at rest. Vzz is the tensor's principal value of largest size. A coupling is the size of eQVzz/h, for the isotope's tabulated quadrupole moment Q (Stone, IAEA, INDC(NDS)-0833, 2021). A site's number counts its element's sites in the structure's order.", "Spin–orbit coupling is left out, which can move the gradients at and beside In. In our tests it moved some heavy elements' by next to nothing, and Bi's in Bi₂Se₃ by over half."], "structure": {"cell": {"a": 3.106, "c": 17.624}, "sites": [["Zr", "2g", 0, 0, 0.1264], ["Zr", "2g", 0, 0, 0.3867], ["In", "1c", 0.5, 0.5, 0], ["In", "2h", 0.5, 0.5, 0.2556], ["Al", "1d", 0.5, 0.5, 0.5]], "relaxed_in": "r²SCAN", "starting_structure": "a calculated one from the Alexandria database"}, "values": {"sites": {"Zr1": {"Vzz_1e21_V_per_m2": 4.74, "asymmetry": 0.0, "isotope": "91Zr", "quadrupole_coupling_size_MHz": 20.2, "highest_NQR_line_MHz": 6.06}, "Zr2": {"Vzz_1e21_V_per_m2": 3.99, "asymmetry": 0.0, "isotope": "91Zr", "quadrupole_coupling_size_MHz": 17.0, "highest_NQR_line_MHz": 5.09}, "In1": {"Vzz_1e21_V_per_m2": -14.7, "asymmetry": 0.0, "isotope": "115In", "quadrupole_coupling_size_MHz": 274, "highest_NQR_line_MHz": 45.6}, "In2": {"Vzz_1e21_V_per_m2": -14.8, "asymmetry": 0.0, "isotope": "115In", "quadrupole_coupling_size_MHz": 277, "highest_NQR_line_MHz": 46.2}, "Al": {"Vzz_1e21_V_per_m2": -2.92, "asymmetry": 0.0, "Vzz_axis": "along c", "isotope": "27Al", "quadrupole_coupling_size_MHz": 10.3, "highest_NQR_line_MHz": 3.1}}}, "ground_state": {"method": "r²SCAN", "program": "dft", "energy_above_hull_meV_per_atom": 13, "magnetic_order": "none"}, "notes_on_the_results": {"notes": ["By Löwdin's projections, Al's p orbital along the axis of Vzz holds 0.93 electrons, and the two across it 0.73 each on average. These counts move charge from anions to cations, so they compare only between sites with like neighbours, and to about 0.03 electron. In our tests such counts followed large changes of a gradient, but not always those of about 10%.", "At Zr1, Zr2, In1 and In2, a coarser mesh of k-points may change the gradient by up to a quarter, or by 0.04 × 10²¹ V/m² where it is small."]}, "run_times": {"this_property": ["r²SCAN single point with electric field gradients (8 atoms, 2,352 k-points): 11 s on 16 vCPUs (AMD EPYC).", "r²SCAN single point with electric field gradients (8 atoms, 1,200 k-points): 11 s on 4 vCPUs (AMD EPYC).", "r²SCAN single point (8 atoms, 484 k-points): 16 s on 4 vCPUs (AMD EPYC).", "Together these used 4.7 vCPU-minutes."]}}